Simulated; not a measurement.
{"formula": "RbAlBP2O8(OH)", "space_group": "P2_1/c", "property": "band gap", "method": {"name": "HSE06, without phonons or spin–orbit coupling, but for the values that name the coupling", "program": "dft"}, "notes": ["Coordinates of k are in the reciprocal axes of the conventional cell."], "values": {"band_gap_eV": 7.24, "gap_type": "direct", "valence_top_at": "Γ", "conduction_bottom_at": "Γ", "least_direct_gap_eV": 7.24, "band_gap_with_spin_orbit_eV": 7.24}, "structure": {"cell": {"a": 9.281, "b": 8.411, "c": 9.417, "beta": 103.74}, "sites": [["Rb", "4e", 0.19, 0.1078, 0.0608], ["Al", "4e", 0.2016, 0.6532, 0.9322], ["H", "4e", 0.3907, 0.0639, 0.5004], ["B", "4e", 0.3351, 0.0514, 0.7001], ["P", "4e", 0.0704, 0.565, 0.2056], ["P", "4e", 0.414, 0.7639, 0.2231], ["O", "4e", 0.0789, 0.5132, 0.8049], ["O", "4e", 0.0809, 0.6541, 0.0677], ["O", "4e", 0.1029, 0.6698, 0.3416], ["O", "4e", 0.1909, 0.0717, 0.7339], ["O", "4e", 0.3061, 0.0369, 0.5382], ["O", "4e", 0.3432, 0.6304, 0.8179], ["O", "4e", 0.3422, 0.719, 0.5622], ["O", "4e", 0.4176, 0.1961, 0.7491], ["O", "4e", 0.4162, 0.5872, 0.2727]], "relaxed_in": "r²SCAN", "starting_structure": "a measured one from the Crystallography Open Database"}, "ground_state": {"method": "r²SCAN", "program": "dft", "energy_above_hull_meV_per_atom": 0, "band_gap_eV": 6.08, "magnetic_order": "none"}, "notes_on_the_results": {"notes": ["The valence bands are as high at the zone-boundary point k = (0.5, 0, 0), to within 0.01 eV.", "Spin–orbit coupling doesn't change the gap in r²SCAN on this structure, and so is taken not to change HSE06's."], "on_the_method": {"known_error": "In our tests on 19 crystals other than halides to which it gave over 6 eV, HSE06 missed the measured gap, mostly an edge of absorption, by 0.65 eV on average, and was usually too narrow."}}, "run_times": {"this_property": ["HSE06 single point with band energies (60 atoms, 8 k-points, bands at 4 k-points): 27 s on 32 vCPUs (AMD EPYC).", "r²SCAN+SOC single point with band energies (60 atoms, 18 k-points, with a search for the band edges over many further k-points): 50 s on 16 vCPUs (AMD EPYC).", "Together these used 28 vCPU-minutes.", "Of these, the runs added for a study of the band edges with spin–orbit coupling (methods run: r²SCAN+SOC) used 13 vCPU-minutes.", "A calculation may also rest on runs that weren't added for it."]}}